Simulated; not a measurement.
{"formula": "ScAlTe3", "space_group": "Ama2", "property": "effective masses", "method": {"name": "r²SCAN+rVV10 without spin–orbit coupling or phonons, as the bare bands' conductivity masses, averaged over each edge's carriers at 300 K", "program": "The DFT code and BoltzTraP2 26.3.1", "known_error": "In our tests against HSE06 with spin–orbit coupling, r²SCAN's mean masses were 8% off for the electrons of 12 semiconductors and 13% off for the holes of nine, which were mostly too light."}, "notes": ["The layers lie in the ac plane.", "A carrier's mass is the harmonic mean over directions.", "The distance to the next band is the least at one k-point, among the states within 0.1 eV of the edge.", "Spin–orbit coupling on its heavy atoms can change the masses markedly.", "Values are capped at 50 mₑ. A heavier mass is only rough, and the interpolation's noise can make it far too light.", "Coordinates of k are in the reciprocal axes of the conventional cell.", "The remaining notes are on the crystal's structure and ground state.", "Without spin–orbit coupling, a narrow gap in r²SCAN+rVV10 of a compound of Sb, Te, Hg or Tl can be too wide as well as too narrow.", "With spin–orbit coupling a gap in r²SCAN+rVV10 is usually too narrow, so it needn't be nearer the real one than the gap without."], "structure": {"cell": {"a": 4.152, "b": 23.335, "c": 6.892}, "sites": [["Sc", "4b", 0.25, 0.1709, 0], ["Al", "4b", 0.25, 0.3725, 0.0813], ["Te", "4b", 0.25, 0.0732, 0.7312], ["Te", "4b", 0.25, 0.2722, 0.2595], ["Te", "4b", 0.25, 0.3878, 0.7106]], "relaxed_in": "r²SCAN+rVV10", "starting_structure": "a calculated one from the Alexandria database"}, "values": {"electron_mass_mₑ": 0.74, "electron_masses_by_direction_mₑ": {"along a": 0.31, "along c": 1.2, "along b": "over 50"}, "electron_mass_within_layers_mₑ": 0.49, "electron_density_of_states_mass_mₑ": 1.7, "effective_density_of_conduction_states_at_300_K_per_cm3": 5.4e+19, "conduction_bottom_at": "zone-boundary point k = (0, 1, 0)", "distance_to_the_next_conduction_band_eV": 0.0, "hole_mass_mₑ": 0.38, "hole_masses_by_direction_mₑ": {"along a": 0.16, "along c": 0.77, "along b": 2.6}, "hole_mass_within_layers_mₑ": 0.27, "hole_density_of_states_mass_mₑ": 0.59, "effective_density_of_valence_states_at_300_K_per_cm3": 1.1e+19, "valence_top_at": "Γ", "distance_to_the_next_valence_band_eV": 0.27}, "ground_state": {"method": "r²SCAN+rVV10", "program": "dft", "energy_above_hull_meV_per_atom": 18, "magnetic_order": "none"}, "notes_on_the_results": {"notes": ["Electrons, whose edge lies at the zone-boundary point k = (0, 1, 0): 0.31 mₑ along a, 1.23 along c and 55 along b, with a harmonic mean of 0.74. Within the layers the mass runs from 0.31 mₑ along a to 1.23 along c, with a harmonic mean of 0.49. Their density-of-states mass, with all bands and valleys, is 1.67 mₑ. At the edge's own wavevector, the next band lies 0.16 eV higher. Among the states within 0.1 eV of the edge, that vertical distance falls to zero."]}, "run_times": {"this_property": ["r²SCAN+rVV10 single point with band energies, 6 runs (10 atoms, 80 k-points): from 11 s (bands at 42 k-points) to 28 s (bands at 320 k-points) on 16 vCPUs (AMD EPYC), summing to 2.2 min.", "BoltzTraP2, band interpolation and Boltzmann transport (10 atoms, 6 bands, 698 irreducible k-points): 20 s on 4 vCPUs (AMD EPYC).", "Together these used 37 vCPU-minutes."]}}